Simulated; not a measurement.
{"formula": "Gd2FeSbO7", "space_group": "Imma", "property": "orbital make-up of the electronic states", "method": {"name": "r²SCAN+U (U = 2.5 eV on Fe), with Löwdin's projections of the states", "program": "our DFT code", "known_error": "In our tests on eleven compounds of Cr to Ni, VASP's U, which acts on other orbitals than our DFT code's, gave the d states 1 to 9 points more of the valence edge, in one made the lowest empty state another band's, and moved the d states' centre up by up to 0.4 eV and the anion's p down by up to 0.6 in the five where those were compared, while another choice of orbitals often changes a share by 10 to 60% of itself."}, "notes": ["Our DFT code projects the states on free atoms' orbitals, made orthogonal by Löwdin's method, and our own script averages over energy, so counts and shares are approximate.", "A shell's centre is the mean energy of the middle 80% of its filled states, over all its element's atoms, and its marks are the means around their 10% and 90% points. Its count includes its share of the bonds, so a formally empty shell has one too.", "What a shell has below the lowest energy that is counted, as in the 2s bands of N, O and F, is left out, so its count can be short.", "r²SCAN puts Gd's filled 4f states about 3 eV too high, and its empty ones too low.", "Energies are from the valence-band top, and states are counted down to −12 eV, or −17 for Sb 5s. A shell may have gaps between its marks, so its centre is a mean and needn't be a level. Weight in a distant band can pull a mark far out, and the centre too.", "The U lowers the filled states of the shell that it acts on and raises the empty ones, so these figures depend on its size.", "The shares of the highest filled and the lowest empty state are means over any states that are degenerate with them. Those within 0.3 eV can differ, since a flatter band nearby can outweigh that state.", "The rest of the states lies in shells that aren't named, such as most elements' outer s, or in no orbital, as between the atoms. Most metals' empty p shells aren't projected on, so their neighbours' counts and shares take in part of that weight.", "The d shell of Gd is wide enough to take in part of the neighbours' states, so its weight in the filled states can be too high.", "These states are calculated without spin–orbit coupling, which would split Gd 4f and Sb 5p.", "The remaining notes are on the crystal's structure and ground state.", "In our tests on oxides, the gap in r²SCAN with a U missed measured ones by 0.5 eV on average, and was about as often too wide as too narrow.", "r²SCAN+U can choose the wrong magnetic order, or give one to a crystal that really has none."], "caution": "The crystal's structure or ground state is in some doubt; see the notes after the results.", "structure": {"cell": {"a": 7.253, "b": 7.364, "c": 10.297}, "sites": [["Gd", "4a", 0, 0, 0], ["Gd", "4c", 0.25, 0.25, 0.25], ["Fe", "4d", 0.25, 0.25, 0.75], ["Sb", "4b", 0, 0, 0.5], ["O", "4e", 0, 0.25, 0.1265], ["O", "4e", 0, 0.25, 0.4234], ["O", "4e", 0, 0.25, 0.8356], ["O", "16j", 0.2016, 0.0374, 0.6253]], "relaxed_in": "r²SCAN+U (U = 2.5 eV on Fe)", "starting_structure": "a calculated one from the Materials Project"}, "values": {"filled_shells": {"Gd 5d": {"electrons_per_atom": 1.1, "centre_eV": -3.46, "lower_mark_eV": -5.3, "upper_mark_eV": -1.7}, "Gd 4f": {"electrons_per_atom": 7.1, "centre_eV": -3.23, "lower_mark_eV": -3.7, "upper_mark_eV": -2.6}, "Fe 3d": {"electrons_per_atom": 5.6, "centre_eV": -5.76, "lower_mark_eV": -6.9, "upper_mark_eV": -2.0}, "Sb 5s": {"electrons_per_atom": 0.7, "centre_eV": -8.67, "lower_mark_eV": -9.5, "upper_mark_eV": -5.3}, "Sb 5p": {"electrons_per_atom": 1.0, "centre_eV": -5.48, "lower_mark_eV": -7.3, "upper_mark_eV": -3.3}, "O 2p": {"electrons_per_atom": 5.0, "centre_eV": -3.03, "lower_mark_eV": -5.7, "upper_mark_eV": -1.2}}, "shares_within_0.3_eV_of_the_valence_band_top_percent": {"O 2p": 76, "Fe 3d": 17, "Gd 5d": 2, "Gd 4f": 1, "the rest": 4}, "shares_within_0.3_eV_of_the_conduction_band_bottom_percent": {"Fe 3d": 89, "O 2p": 6, "Sb 5s": 2, "Gd 5d": 1, "Gd 4f": 1, "the rest": 2}, "shares_of_the_highest_filled_state_percent": {"O 2p": 79, "Fe 3d": 14, "Gd 5d": 2, "Gd 4f": 1, "the rest": 4}, "shares_of_the_lowest_empty_state_percent": {"Fe 3d": 78, "Sb 5s": 8, "O 2p": 7, "Gd 5d": 2, "the rest": 5}}, "ground_state": {"method": "r²SCAN+U", "program": "our DFT code", "energy_above_hull_meV_per_atom": 0, "magnetic_order": "antiferromagnetic", "kind_of_order_is_decided_in_this_method": false}, "notes_on_the_results": {"notes": ["The remaining notes are on the crystal's structure and ground state.", "The magnetic order is undecided, since the lowest states are too close to rank with confidence."]}, "run_times": {"this_property": ["Our DFT code, r²SCAN+U single point with density of states (22 atoms, 5×5×5 k-mesh, 1,100-point k-mesh for the density of states, spin-polarised): 11 min on 16 vCPUs (Intel Xeon)."]}}